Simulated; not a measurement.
{"formula": "BeSiN2", "space_group": "I-42d", "property": "Seebeck coefficient against doping and temperature", "of": {"carriers": "electrons"}, "method": {"name": "Boltzmann equation at a constant relaxation time, on r²SCAN's bands with spin–orbit coupling", "program": "The DFT code and BoltzTraP2 26.3.1", "known_error": "In our only tests with gaps over 1 eV in r²SCAN, on three oxides and TiCoSb, whose gaps reach 2.2 eV, it fell short of all 14 measured coefficients, typically by a third."}, "notes": ["BoltzTraP2 interpolated the bands from 494 k-points that symmetry leaves distinct, and misses further points near the edges by about 1 meV.", "Each mass is that of one parabolic band with as many electrons and the same conductivity or Seebeck coefficient.", "The values without an axis are for grains of all orientations side by side.", "While one sign of carrier conducts, the coefficient depends on how the relaxation time changes with energy, and not on its length. The second set of values has scattering in proportion to the density of states, which in doped crystals missed measurements by more, nearly always falling short, and sometimes had the wrong sign.", "Doping only moves the Fermi level in the static crystal's bands, which is crude at 10²¹ per cm³. Phonon drag and polarons are left out, and whether the crystal can be so doped or so heated isn't calculated.", "The remaining notes are on the crystal's structure and ground state.", "The gap in r²SCAN is typically 20 to 30% too narrow, by our tests."], "values": {"net_doping_per_cm3": [1e+18, 1e+19, 1e+20, 1e+21], "seebeck_coefficient_microvolt_per_K": {"300 K": [-390, -210, -97, -25], "600 K": [-524, -331, -164, -49], "900 K": [-593, -397, -213, -72]}, "seebeck_coefficient_with_scattering_by_density_of_states_microvolt_per_K": {"300 K": [-312, -130, -48, -14], "600 K": [-422, -231, -97, -29], "900 K": [-498, -305, -143, -44]}, "seebeck_coefficient_by_axis_microvolt_per_K": {"a": {"300 K": [-385, -204, -92, -25], "600 K": [-516, -323, -159, -49], "900 K": [-586, -390, -208, -72]}, "c": {"300 K": [-406, -230, -108, -25], "600 K": [-546, -353, -177, -50], "900 K": [-610, -413, -224, -73]}}, "conductivity_over_relaxation_time_1e18_per_ohm_m_s": {"300 K": [0.078, 0.77, 7.5, 68], "600 K": [0.075, 0.75, 7.4, 68], "900 K": [0.074, 0.73, 7.2, 67]}, "conductivity_over_relaxation_time_by_axis_1e18_per_ohm_m_s": {"a": {"300 K": [0.091, 0.89, 7.9, 68], "600 K": [0.083, 0.82, 7.7, 68], "900 K": [0.078, 0.78, 7.5, 67]}, "c": {"300 K": [0.052, 0.54, 6.5, 69], "600 K": [0.06, 0.61, 6.6, 68], "900 K": [0.065, 0.65, 6.7, 68]}}, "fermi_level_above_the_conduction_band_bottom_eV": {"300 K": [-0.04, 0.03, 0.15, 0.49], "600 K": [-0.16, -0.04, 0.12, 0.48], "900 K": [-0.31, -0.12, 0.08, 0.48]}, "conductivity_mass_in_electron_masses": {"300 K": [0.36, 0.36, 0.38, 0.41], "600 K": [0.37, 0.37, 0.38, 0.41], "900 K": [0.38, 0.38, 0.39, 0.42]}, "seebeck_mass_in_electron_masses": {"300 K": [0.45, 0.49, 0.74, 0.83], "600 K": [0.63, 0.65, 0.75, 0.83], "900 K": [0.72, 0.73, 0.77, 0.83]}, "highest_power_factor_over_relaxation_time_1e10_W_per_m_K2_s": {"300 K": 7.0, "600 K": 22, "900 K": 40}, "doping_at_that_power_factor_per_cm3": {"300 K": 1e+20, "600 K": 2e+20, "900 K": 4e+20}, "seebeck_coefficient_at_that_power_factor_microvolt_per_K": {"300 K": -88, "600 K": -116, "900 K": -127}, "with_a_coefficient_of_at_least_100_microvolt_per_K": {"highest_power_factor_over_relaxation_time_1e10_W_per_m_K2_s": {"300 K": 6.9}, "doping_at_that_power_factor_per_cm3": {"300 K": 9e+19}, "seebeck_coefficient_at_that_power_factor_microvolt_per_K": {"300 K": -102}}, "gap_of_these_bands_eV": 4.2}, "structure": {"cell": {"a": 4.051, "c": 8.116}, "sites": [["Be", "4a", 0, 0, 0], ["Si", "4b", 0, 0, 0.5], ["N", "8d", 0.2558, 0.25, 0.125]], "relaxed_in": "r²SCAN", "starting_structure": "a calculated one from the Alexandria database"}, "ground_state": {"method": "r²SCAN", "program": "dft", "energy_above_hull_meV_per_atom": 0, "magnetic_order": "none"}, "notes_on_the_results": {"notes": ["The bands have a gap of 4.20 eV, against a gap of 4.20 eV without spin–orbit coupling.", "Within 0.3 eV of their bottom, the conduction bands have minima at Γ (one valley) and at the zone-boundary point k = (0, 0, 1) (one valley, shared by 2 bands, 0.09 eV higher). Here k is in the reciprocal axes of the conventional cell. Valleys with a barrier of under 15 meV between them count as one.", "The highest power factor is sought among the dopings of 10¹⁷ to 10²¹ per cm³ that give the coefficient the carriers' own sign, and leave the Fermi level within 0.5 eV of the gap. At 300 K its coefficient is under 100 μV/K in size, so the carriers' own conduction of heat would leave a poor thermoelectric."]}, "run_times": {"this_property": ["r²SCAN+SOC single point with band energies, 3 runs (8 atoms, 128 k-points): from 6 s (bands at 66 k-points) to 11 s (bands at 211 k-points) on 16 vCPUs (AMD EPYC), summing to 27 s.", "BoltzTraP2, band interpolation and Boltzmann transport (8 atoms, 12 bands, 494 irreducible k-points): 10 s on 4 vCPUs (AMD EPYC).", "BoltzTraP2, band interpolation and search for valleys (8 atoms, 12 bands, 494 irreducible k-points): 7 s on 4 vCPUs (AMD EPYC).", "Together these used 8.3 vCPU-minutes."]}}